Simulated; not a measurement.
{"formula": "KAgHfCl6", "space_group": "P-31c", "property": "refractive index and optical absorption", "method": {"name": "r²SCAN+rVV10 by independent particles, moved to HSE06's gap, without excitons, local fields, phonons or spin–orbit coupling", "program": "dft", "known_error": "In our tests on 54 crystals with direct gaps over 1.2 eV, it missed the refractive index measured below the gap by 3% on average, while Abbe numbers were about a quarter too high, and absorption near the edge was often only half the measured."}, "notes": ["The onsets rest on HSE06's gap, which is too narrow in such halides, and leave out excitons, which lower a real edge and so take back part of that error. In our tests on five, that gap lay from 1.5 eV under the measured edge of absorption to 0.3 above it.", "The remaining notes are on the crystal's structure and ground state.", "r²SCAN+rVV10 puts Cu's and Ag's filled d levels too high, so such a compound's gap is typically 1 to 2 eV too narrow, and can close."], "caution": "Some of these results are doubtful; see the notes after them.", "structure": {"cell": {"a": 6.834, "c": 12.708}, "sites": [["K", "2b", 0, 0, 0], ["Ag", "2c", "1/3", "2/3", 0.25], ["Hf", "2d", "2/3", "1/3", 0.25], ["Cl", "12i", 0.0316, 0.3847, 0.6373]], "relaxed_in": "r²SCAN+rVV10", "starting_structure": "a calculated one from the Alexandria database"}, "values": {"refractive_index_at_long_wavelengths": 1.75, "electronic_permittivity": 3.06, "refractive_index_at_589_nm": 1.78, "refractive_index_at_589_nm_by_polarisation": {"across c": 1.79, "along c": 1.76}, "birefringence_at_long_wavelengths": 0.031, "birefringence_at_589_nm": 0.036, "abbe_number": 32, "onset_of_direct_absorption_at_1_per_μm_eV": 4.45, "onset_above_band_gap_eV": 0.0, "onset_of_direct_absorption_at_10_per_μm_eV": 4.56, "direct_absorption_at_589_nm_per_μm": 0, "efficiency_of_an_ideal_solar_cell_0.5_μm_thick_by_direct_absorption_percent": 0.0}, "ground_state": {"method": "r²SCAN+rVV10", "program": "dft", "energy_above_hull_meV_per_atom": 31, "magnetic_order": "none"}, "notes_on_the_results": {"notes": ["Every transition is moved up by 1.16 eV, which makes the least direct gap 4.45 eV, as in HSE06. That is also its band gap.", "The transition across r²SCAN+rVV10's least direct gap, at Γ, is weak: its Kane energy 2|p|²/m is 0.35 eV, as a mean over polarisations (0.52 across c and 0.00 along c). That is summed over the 4 transitions within about 0.03 eV of the lowest. The first transition at that point whose mean Kane energy is 1 eV or more lies 1.49 eV higher.", "Some polarisation reaches 1 per μm at 4.45 eV, and at 4.71 eV all of them do, a spread of 0.25 eV. By axis, it is first reached at 4.45 eV across c and 4.71 eV along c.", "Up to 11 eV, the mean ε₂, smoothed by 0.1 eV, has peaks of 0.94 at 4.6 eV, 3.9 at 6.6 eV, 4.3 at 9.2 eV and 4.3 at 10.4 eV.", "Spin–orbit coupling, which is left out, narrows the least direct gap by 0.06 eV, and may move the onsets by as much."]}, "run_times": {"this_property": ["HSE06 single point with band energies (18 atoms, 12 k-points, bands at 4 k-points): 18 s on 16 vCPUs (AMD EPYC).", "r²SCAN+rVV10 single point with independent-particle optics (18 atoms, 48 k-points, 197 bands, k·p interpolation between the k-points): 1.8 min on 4 vCPUs (Intel Xeon).", "r²SCAN+rVV10 single point with independent-particle optics (18 atoms, 48 k-points, 1 k-point for the optics, 49 empty bands): 52 s on 4 vCPUs (Intel Xeon).", "Together these used 15 vCPU-minutes."]}}